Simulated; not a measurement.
{"formula": "SrEuNiO2Br2", "space_group": "I4mm", "property": "relaxed structure and formation energy", "method": {"name": "r²SCAN+U (U = 2.4 eV on Ni)", "program": "dft", "known_error": "On oxides and halides with a U in our tests, it missed measured formation enthalpies by 0.03 eV per atom and volumes by 1% on average. Its competing phases and elements may have used any of our builds. Put on one zero, their energies agreed within 0.13 meV per atom in nine of ten, but about one magnetic run in fifty ended in another state."}, "notes": ["The hull is built from a list of measured and predicted phases of these elements, in the same method. Most of those were relaxed by a learned potential and then loosely by DFT, which in a few left the potential's cell as it was.", "The energies of the metals with a U, and of O₂, F₂ and Cl₂, each have a shift that is fitted to measured formation enthalpies.", "A label such as Br1 counts that element's sites, in the structure's order.", "Our list of phases has no other structure of this formula, so none was compared.", "r²SCAN can make the volume of a compound of divalent Eu 5% too small.", "Going by its formulas, the lowest mixture of competing phases holds more trivalent Eu than the crystal does. r²SCAN binds that ion too weakly, and so puts the crystal too low against that mixture, by up to about 40 meV per atom.", "Its gap is called direct or indirect in the zone of the magnetic cell, which is twice as large as the crystal's primitive cell and folds its bands. r²SCAN puts europium's filled 4f states too high, so the real gap may be much wider than r²SCAN's.", "r²SCAN+U can choose the wrong magnetic order, or give one to a crystal that really has none."], "caution": "Some of these results are doubtful; see the notes after them.", "values": {"formation_energy_eV_per_atom": -2.261, "energy_above_hull_meV_per_atom": 133, "band_gap_eV": 0.11, "gap_is_direct": false, "least_direct_gap_eV": 0.13, "density_g_per_cm3": 5.92, "volume_Å3_per_atom": 19.65, "magnetic_order": "antiferromagnetic", "kind_of_order_is_decided_in_this_method": true, "net_moment_μB_per_formula_unit": 0.0, "dimensions_of_bonding": 2, "is_polar": true, "nearest_neighbours_Å": {"Ni–O": 2.03, "Eu–O": 2.55, "Sr–O": 2.61, "Ni–Br": 2.89}, "neighbours": {"Sr": "4 O at 2.61 Å, 5 Br (4 at 3.15 and 1 at 3.84 Å), 1 Eu at 3.18 Å and 4 Ni at 3.30 Å", "Eu": "4 O at 2.55 Å, 5 Br (4 at 3.16 and 1 at 3.87 Å), 1 Sr at 3.18 Å and 4 Ni at 3.27 Å", "Ni": "4 O at 2.03 Å and 2 Br at 2.89 and 2.92 Å [NiO₄Br₂ octahedron]", "O": "2 Ni at 2.03 Å (179° apart), 2 Eu at 2.55 Å and 2 Sr at 2.61 Å", "Br1": "1 Ni at 2.92 Å, 4 Sr at 3.15 Å and 1 Eu at 3.87 Å", "Br2": "1 Ni at 2.89 Å, 4 Eu at 3.16 Å and 1 Sr at 3.84 Å"}, "lowest_mixture_of_other_formulas": [{"formula": "Sr4OBr6", "space_group": "P6_3mc", "share_of_atoms": 0.393, "formation_energy_eV_per_atom": -2.594, "structure_is_from": "the Materials Project"}, {"formula": "Eu2O2Br", "space_group": "P-3m1", "share_of_atoms": 0.357, "formation_energy_eV_per_atom": -3.111, "structure_is_by_analogy": true}, {"formula": "NiO", "space_group": "Fm-3m", "share_of_atoms": 0.214, "formation_energy_eV_per_atom": -1.234, "structure_is_from": "the Materials Project"}, {"formula": "Ni", "share_of_atoms": 0.036}], "energy_above_that_mixture_meV_per_atom": 133}, "structure": {"cell": {"a": 4.059, "c": 16.7}, "sites": [["Sr", "2a", 0, 0, 0], ["Eu", "2a", 0, 0, 0.1907], ["Ni", "2a", 0, 0, 0.597], ["O", "4b", 0, 0.5, 0.098], ["Br", "2a", 0, 0, 0.4222], ["Br", "2a", 0, 0, 0.7702]], "relaxed_in": "r²SCAN+U (U = 2.4 eV on Ni)", "before_relaxation": {"source": "a calculated one from the Open Quantum Materials Database", "space_group": "I4mm", "cell": {"a": 4.038, "c": 16.247}, "sites": [["Sr", "2a", 0, 0, 0], ["Eu", "2a", 0, 0, 0.1927], ["Ni", "2a", 0, 0, 0.6092], ["O", "4b", 0, 0.5, 0.1024], ["Br", "2a", 0, 0, 0.42], ["Br", "2a", 0, 0, 0.7731]]}}, "notes_on_the_results": {"notes": ["DFT reaches this structure both by itself and after a learned potential has taken the relaxation's first steps. No distortion of lower symmetry was looked for, except any that an order of spins or orbitals brings, so the crystal may be unstable against one.", "Through its 4 O and 5 Br, Sr shares faces with 4 Sr, 1 Eu and 4 Ni, edges with 4 Eu, and corners with 4 Sr, 4 Eu and 1 Ni. Through its 4 O and 5 Br, Eu shares faces with 1 Sr, 4 Eu and 4 Ni, edges with 4 Sr, and corners with 4 Sr, 4 Eu and 1 Ni. Through its 4 O and 2 Br, Ni shares faces with 4 Sr and 4 Eu, and corners with 1 Sr, 1 Eu and 4 Ni (Ni–O–Ni 179°).", "The strongest bonds, judged by their lengths, form layers, and the shortest contact between those is Br–Br at 3.83 Å.", "The formation energy is relative to fcc Sr (ferromagnetic in r²SCAN, unlike the real metal; the moments lower that metal by about 8 meV per Sr atom), distorted bcc Eu (antiferromagnetic in r²SCAN), Ni's fitted energy, O₂'s fitted energy and solid Br₂.", "The lowest calculated mixture of competing phases rests on the fitted energy of Ni, with which that metal's compounds are usually off by 0.1 eV for each of its atoms, and seldom by over 0.3. Alloys and other metal-rich compounds of Ni are left out in r²SCAN+U, and one of them might lower the mixture.", "Occupations of the d shells' natural orbitals, out of 1 for each spin, with U = 2.4 eV on Ni: Ni, majority 1.00 × 3, 0.99 × 2 and minority 0.99 × 3, 0.21, 0.19.", "The electrons with a U may settle in several states, and this is the lowest that a search found in this cell."]}, "run_times": {"relaxation_and_ground_state": ["The learned potential PET-OMat, first guess at the structure, which DFT may not use (7 atoms): 12 s on 4 vCPUs (AMD EPYC).", "r²SCAN+U single point, 25 runs (spin-polarised): from 9 s (7 atoms, 64 k-points) to 89 s (14 atoms, 100 k-points, light settings) on 4 vCPUs (Intel Xeon), summing to 14 min.", "r²SCAN+U single point, 4 runs (spin-polarised, light settings): from 18 s (14 atoms, 100 k-points) to 98 s (28 atoms, 50 k-points) on 16 vCPUs, summing to 2.7 min.", "r²SCAN+U search for the lowest filling of the orbitals, 3 runs (spin-polarised, light settings): from 42 s (14 atoms, 15 k-points) to 71 s (7 atoms, 25 k-points) on 4 vCPUs (Intel Xeon), summing to 2.8 min.", "r²SCAN+U relaxation, 9 runs (spin-polarised): from 11 s (7 atoms, 576 k-points, 2 steps) to 6.9 min (28 atoms, 75 k-points, 10 steps) on 16 vCPUs, summing to 15 min.", "r²SCAN+U relaxation (7 atoms, 147 k-points, spin-polarised, 5 steps): 48 s on 4 vCPUs (Intel Xeon).", "r²SCAN+U single point with band energies, 2 runs (14 atoms, 288 k-points, spin-polarised): 55 s (bands at 30 k-points) and 73 s (bands at 99 k-points) on 16 vCPUs (Intel Xeon).", "Together these used 6.5 vCPU-hours."]}}